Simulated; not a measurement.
{"formula": "C20H32MnN6O12", "space_group": "P-1", "property": "effective masses", "method": {"name": "r²SCAN+rVV10 without spin–orbit coupling or phonons, as the bare bands' conductivity masses, averaged over each edge's carriers at 300 K", "program": "The DFT code and BoltzTraP2 26.3.1"}, "notes": ["A carrier's mass is the harmonic mean over directions.", "The distance to the next band is the least at one k-point, among the states within 0.1 eV of the edge.", "A density-of-states mass is that of one band with both spins which would hold as many carriers.", "The moments are held in their order, which a real crystal may have lost at 300 K. Another order, even of nearly the same energy, can halve or double a heavy mass.", "Values are capped at 50 mₑ. A heavier mass is only rough, and the interpolation's noise can make it far too light.", "Coordinates of k are in the reciprocal axes of the conventional cell.", "The remaining notes are on the crystal's structure and ground state.", "Without a U, the gap in r²SCAN+rVV10 of a compound with moments on an open d shell can be several times too narrow.", "r²SCAN+rVV10 can choose the wrong magnetic order, or give one to a crystal that really has none."], "caution": "Some of these results are doubtful; see the notes after them.", "structure": {"cell": {"a": 6.835, "b": 8.919, "c": 11.841, "alpha": 67.41, "beta": 80.04, "gamma": 72.45}, "sites": [["N", "2i", 0.1878, 0.8273, 0.9043], ["N", "2i", 0.2199, 0.5594, 0.4952], ["N", "2i", 0.3686, 0.6665, 0.8008], ["H", "2i", 0.0616, 0.2742, 0.482], ["H", "2i", 0.0909, 0.3932, 0.6481], ["H", "2i", 0.1026, 0.8104, 0.3893], ["H", "2i", 0.1599, 0.7738, 0.5404], ["H", "2i", 0.1938, 0.3895, 0.1224], ["H", "2i", 0.2376, 0.086, 0.7164], ["H", "2i", 0.3046, 0.0858, 0.0707], ["H", "2i", 0.2595, 0.483, 0.6815], ["H", "2i", 0.3604, 0.3246, 0.6157], ["H", "2i", 0.2947, 0.6305, 0.3105], ["H", "2i", 0.2512, 0.9816, 0.6147], ["H", "2i", 0.3807, 0.8849, 0.0973], ["H", "2i", 0.3659, 0.1354, 0.3645], ["H", "2i", 0.3794, 0.0164, 0.2718], ["H", "2i", 0.4441, 0.9129, 0.4268], ["H", "2i", 0.4589, 0.6326, 0.7289], ["Mn", "1a", 0, 0, 0], ["C", "2i", 0.098, 0.6263, 0.099], ["C", "2i", 0.0978, 0.7273, 0.4849], ["C", "2i", 0.1976, 0.6626, 0.9753], ["C", "2i", 0.2333, 0.4322, 0.617], ["C", "2i", 0.3139, 0.523, 0.3972], ["C", "2i", 0.2925, 0.8259, 0.7993], ["C", "2i", 0.3112, 0.56, 0.9113], ["C", "2i", 0.3224, 0.9759, 0.6928], ["C", "2i", 0.3699, 0.3756, 0.9432], ["C", "2i", 0.4519, 0.0226, 0.3444], ["O", "2i", 0.0038, 0.7441, 0.1346], ["O", "2i", 0.1114, 0.4703, 0.1696], ["O", "2i", 0.2614, 0.9837, 0.0865], ["O", "2i", 0.3071, 0.2894, 0.0498], ["O", "2i", 0.4173, 0.3803, 0.4012], ["O", "2i", 0.4751, 0.3175, 0.8655]], "relaxed_in": "r²SCAN+rVV10", "starting_structure": "a measured one from the Crystallography Open Database"}, "values": {"electron_mass_mₑ": 18, "electron_masses_by_direction_mₑ": {"at 4° from the normal to the bc plane": 9.0, "at 2° from b": 17, "normal to the ab plane": "over 50"}, "electron_density_of_states_mass_mₑ": 8.5, "effective_density_of_conduction_states_at_300_K_per_cm3": 6.2e+20, "conduction_bottom_at": "zone-boundary point k = (0, 0.5, 0)", "distance_to_the_next_conduction_band_of_its_spin_eV": 0.0, "distance_to_the_conduction_bottom_of_the_other_spin_eV": 0.02, "hole_mass_mₑ": 27, "hole_masses_by_direction_mₑ": {"along [1−10]": 9.0, "at 16° from [110]": "over 50", "at 2° from the normal to the ab plane": "over 50"}, "hole_density_of_states_mass_mₑ": 9.2, "effective_density_of_valence_states_at_300_K_per_cm3": 7e+20, "valence_top_at": "zone-boundary point k = (0, 0, 0.5)", "distance_to_the_next_valence_band_of_its_spin_eV": 0.27, "distance_to_the_valence_top_of_the_other_spin_eV": 1.78}, "ground_state": {"method": "r²SCAN+rVV10", "program": "dft", "energy_above_hull_meV_per_atom": 133, "magnetic_order": "ferromagnetic", "kind_of_order_is_decided_in_this_method": false}, "notes_on_the_results": {"notes": ["Electrons, whose edge lies at the zone-boundary point k = (0, 0.5, 0): 9.00 mₑ at 4° from the normal to the bc plane, 16.8 at 2° from b and 1600 normal to the ab plane, with a harmonic mean of 17.5. Their density-of-states mass, that of one band with both spins which would hold as many carriers as all their valleys do, is 8.48 mₑ. At the edge's own wavevector, the next band of its spin lies 0.21 eV higher. Among the states within 0.1 eV of the edge, that vertical distance falls to zero. The other spin's edge lies about 0.02 eV higher.", "Holes, whose edge lies at the zone-boundary point k = (0, 0, 0.5): 9.04 mₑ along [1−10], 1400 at 16° from [110] and 29000 at 2° from the normal to the ab plane, with a harmonic mean of 26.9. Their density-of-states mass, that of one band with both spins which would hold as many carriers as all their valleys do, is 9.23 mₑ. At the edge's own wavevector, the next band of its spin lies 0.32 eV lower. Among the states within 0.1 eV of the edge, that vertical distance falls to about 0.27 eV. The other spin's edge lies about 1.78 eV lower.", "The gap of these bands, 1.76 eV, is well under HSE06's, 3.51, so their edges may be other states than the real ones, or have other shapes.", "The remaining notes are on the crystal's structure and ground state.", "Its volume ends 9% smaller and its cell's a ends 7% shorter than in the measured structure from which it began. The calculation leaves out thermal and zero-point expansion.", "The magnetic order is undecided, since the lowest states are too close to rank with confidence."], "on_the_method": {"known_error": "We have no test on magnets or on crystals of molecules or on bands as narrow as its electrons' and holes', whose masses depend strongly on the functional, and whose real carriers often hop as small polarons."}}, "run_times": {"this_property": ["r²SCAN+rVV10 single point with band energies, 4 runs (71 atoms, 72 k-points, spin-polarised): from 54 s (bands at 51 k-points) to 1.7 min (bands at 320 k-points) on 16 vCPUs (AMD EPYC), summing to 5.6 min.", "BoltzTraP2, band interpolation and Boltzmann transport (71 atoms, 6 bands, 260 irreducible k-points): 3 s on 4 vCPUs (AMD EPYC).", "Together these used 90 vCPU-minutes."]}}